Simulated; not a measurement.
{"conductor": "Al3Li (L12)", "fault": "Al-rich antiphase boundary on (1 0 1), with the vector 1/2[1 -1 0]", "series": ["Planar faults in Al3Li (L12)"], "method_of_the_energies": "Plane-wave PAW DFT in our DFT code, at 0 K, without vibrations or spin–orbit coupling. The periodic cell has 60 atoms, and two faults about 21 Å apart, which an inversion makes alike. r²SCAN relaxed its atoms (to 0.015 eV/Å, on a coarser mesh, and without the program's test for saddles) and its third vector. The energies are single points on a mesh of 540 k-points in the whole zone, in 2 layers along the normal, with a Gaussian smearing of 0.15 eV extrapolated to none, and with the search for lower electronic states on. Those in PBEsol and RPBE are on r²SCAN's structures, scaled evenly to each method's own bulk volume. The plane waves fade out smoothly around 450 eV in r²SCAN, 450 eV in PBEsol and 450 eV in RPBE. The fault's energy is the excess over the perfect crystal, on the same k-points in the plane, so that much of their error cancels. This fault is off the crystal's composition, so its energy depends on the chemical potential of Al. It's given at that of elemental Al, the highest possible, at which the compound needn't be stable. It rises by 1.41 J/m² for each eV by which that potential is lower.", "method_of_the_resistance": "Landauer transmission at zero bias between two semi-infinite perfect crystals, from plane-wave PAW DFT in our DFT code, in r²SCAN, PBEsol and LAK (the meta-GGA of Lebeda, Aschebrock and Kümmel), all on one structure. The junction's potential comes from a slab of 76 atoms, with about 15 Å or more of each crystal, k-points that span 38 Å or more, a Gaussian smearing of 0.1 eV and no search for lower electronic states. The program then solved that slab again with Fermi–Dirac occupations at 300 K, on k-points that it chose for an error of 2% in the resistance (320 inequivalent ones in r²SCAN, where the table of runs counts the first run's). Each crystal's potential comes from a bulk run of its own. The plane waves fade out smoothly around 300 eV in r²SCAN, 300 eV in PBEsol and 570 eV in LAK. The conductance per area, G, is averaged over the electrons' energies at 300 K, with the atoms at rest, and is summed over 1,771 inequivalent k-points in r²SCAN, which the program refined. With G₁ and G₂ the perfect crystals' ballistic conductances, the specific resistance is 1/G − (1/G₁ + 1/G₂)/2, a formula that takes the arriving electrons' directions to be randomised. 1 fΩ m² is 10⁻¹⁵ Ω m². The junction is one fault of the periodic cell, cut midway to the next on each side, and not relaxed again.", "structure_found_by": "The crystal above a plane was moved by the vector, which has a part along the normal, so that atomic layers are missing or doubled there. The plane's place was chosen to leave it Al-rich. r²SCAN relaxed that from a shaken start, in its smallest repeat. So it's the sharp fault, with no search for a wider or rebuilt one.", "tests": "For four faults in Cu, Ru and NiAl, a cell about 1.5 times as long, on finer meshes, changed the energy by under 1% and the resistance by under 3%. On 15 ordered grain boundaries in 11 conductors, 25 Å of each crystal in the slab changed the resistance by at most 0.5%. As a second code, SIESTA with TBtrans repeated 21 of our smaller general boundaries and faults in PBEsol, on the same structures and by the same formula. Of those, 9 had guests, and all were drawn at random. Our DFT code's whole resistance differed from SIESTA's by a median 0.9%, and by at most 19%.", "lab_check": "We found no usable measurement of the resistance of a boundary or fault in such a compound. On elemental metals' clean boundaries this method missed its lab check, as in earlier studies, since real polycrystals resisted up to several times as much. These energies haven't been compared with measurements.", "geometry": {"r²SCAN_lattice_constants_A": [4.001, 4.001, 4.001], "further_slide_as_it_relaxed_A": 0.1, "Al_atoms_beyond_the_formula's_per_nm2": 8.8}, "energy_at_the_chemical_potential_of_elemental_Al_J_m2": {"r²SCAN": 0.151, "PBEsol": 0.123, "RPBE": 0.114}, "resistance": {"r²SCAN": {"specific_resistance_fOhm_m2": 0.321, "conductance_per_fOhm_m2": 0.7127, "perfect_crystal's_ballistic_conductance_per_fOhm_m2": 0.924, "percent_of_channels_reflected": 22.9, "program's_estimate_of_the_k_sum's_error_in_the_conductance_percent": 1.0}, "PBEsol": {"specific_resistance_fOhm_m2": 0.311, "conductance_per_fOhm_m2": 0.7317, "perfect_crystal's_ballistic_conductance_per_fOhm_m2": 0.947, "percent_of_channels_reflected": 22.7, "program's_estimate_of_the_k_sum's_error_in_the_conductance_percent": 0.9}, "LAK": {"specific_resistance_fOhm_m2": 0.325, "conductance_per_fOhm_m2": 0.6988, "perfect_crystal's_ballistic_conductance_per_fOhm_m2": 0.904, "percent_of_channels_reflected": 22.7, "program's_estimate_of_the_k_sum's_error_in_the_conductance_percent": 1.0}}, "its_range_across_methods_as_percent_of_their_mean": 4.5, "resistivity_that_one_such_fault_across_a_line_every_10_nm_would_add_uOhm_cm": {"r²SCAN": 3.21, "PBEsol": 3.11, "LAK": 3.25}, "copper_by_the_same_methods": {"of": "the mean of six asymmetric high-angle grain boundaries", "specific_resistance_fOhm_m2": {"r²SCAN": 0.185, "PBEsol": 0.184, "LAK": 0.19}, "this_one's_over_that": {"r²SCAN": 1.7, "PBEsol": 1.7, "LAK": 1.7}}, "the_fault": {"about": "In r²SCAN, against the perfect crystal with as many atoms, so that the excess volume and the changes in pairs include the change of composition. An atom is disturbed if its dozen or so nearest neighbours lie, as a root mean square, over 0.28 Å from their places on either side, where one of the wrong element counts as missing.", "repeat's_area_A2": 22.6, "excess_volume_A3_per_A2": 0.0, "disturbed_atoms_per_nm2": 26.5, "thickness_of_their_layer_A": 4.3, "change_in_pairs_within_3.42_A_per_nm2": {"Li–Li": 0.0, "Li–Al": -26.5, "Al–Al": 26.5}, "shortest_distances_A": {"Li–Li": {"here": 3.97, "in_the_bulk": 4.0}, "Li–Al": {"here": 2.79, "in_the_bulk": 2.83}, "Al–Al": {"here": 2.8, "in_the_bulk": 2.83}}, "roomiest_hole's_distance_to_its_atoms_A": {"here": 2.0, "in_the_bulk": 2.0}}, "structure": {"repeat_in_the_plane_A": [[4.0009, 0.0, 0.0], [0.0, 5.6582, 0.0]], "lower_crystal": {"fills_the_heights_below_A": -0.707, "vectors_A": [[-4.0009, 0.0, 0.0], [0.0, -5.6582, 0.0], [0.0, 2.8291, 2.8291]], "atoms_A": [["Li", 0.0, 2.829, -2.829], ["Al", -2.0, 4.244, -1.415], ["Al", 0.0, 2.829, 0.0], ["Al", -2.0, 1.415, -1.415]]}, "atoms_between_A": [["Al", 0.0, 2.829, 0.0], ["Li", 0.0, 0.0, 0.0], ["Al", 2.0, 1.418, 1.416], ["Al", 2.001, 4.246, 1.417], ["Li", 0.0, 2.835, 2.823], ["Al", 0.001, 0.007, 2.828], ["Al", 2.001, 1.425, 4.24], ["Al", 2.0, 4.254, 4.243], ["Li", 0.001, 0.016, 5.651], ["Al", 0.002, 2.841, 5.653], ["Al", 2.002, 4.263, 7.073], ["Al", 2.002, 1.433, 7.089], ["Li", 0.002, 2.856, 8.444], ["Al", 0.003, 0.013, 8.478], ["Al", 2.003, 1.455, 9.913], ["Al", 2.003, 4.254, 9.919], ["Al", 0.004, 0.057, 11.297], ["Al", 0.004, 2.855, 11.303], ["Al", 2.004, 4.298, 12.739], ["Li", 2.005, 1.455, 12.772], ["Al", 0.005, 2.879, 14.127], ["Al", 0.005, 0.049, 14.143], ["Al", 2.005, 1.471, 15.563], ["Li", 2.005, 4.296, 15.565], ["Al", 0.006, 0.059, 16.973], ["Al", 0.006, 2.887, 16.977], ["Al", 2.006, 4.306, 18.389], ["Li", 2.006, 1.478, 18.394], ["Al", 0.006, 0.067, 19.799], ["Al", 0.007, 2.895, 19.8], ["Al", 2.006, 1.485, 21.216], ["Li", 2.006, 4.314, 21.216]], "upper_crystal": {"fills_the_heights_above_A": 21.924, "vectors_A": [[-4.0009, 0.0, 0.0], [0.0, -5.6582, 0.0], [0.0, 2.8291, 2.8291]], "atoms_A": [["Li", 2.006, 1.485, 18.387], ["Al", 0.006, 2.899, 19.802], ["Al", 2.006, 1.485, 21.216], ["Al", 0.006, 0.07, 19.802]]}}, "run_times": ["r²SCAN relaxation of the bulk, in our DFT code (4 atoms): 6 s on one H100.", "r²SCAN relaxation of the faulted cell, in our DFT code (60 atoms): 70 s on 16 vCPUs (Intel Xeon).", "r²SCAN single points of the grains' perfect crystals, in our DFT code, 2 runs (4 atoms): 8 to 65 s each on 16 vCPUs (Intel Xeon, Intel Xeon 6975P-C).", "r²SCAN single point of the bicrystal, in our DFT code (60 atoms): 1,054 s on 16 vCPUs (Intel Xeon Platinum 8488C).", "PBEsol relaxation of the bulk, in our DFT code (4 atoms): 7 s on one H100.", "PBEsol single point of the bicrystal, in our DFT code (60 atoms): 393 s on 16 vCPUs (AMD EPYC 9755).", "PBEsol single points of the grains' perfect crystals, in our DFT code (4 atoms): 87 s on 16 vCPUs (Intel Xeon).", "RPBE relaxation of the bulk, in our DFT code (4 atoms): 7 s on one H100.", "RPBE single point of the bicrystal, in our DFT code (60 atoms): 355 s on 16 vCPUs (Intel Xeon 6975P-C).", "RPBE single points of the grains' perfect crystals, in our DFT code (4 atoms): 50 s on 16 vCPUs (AMD EPYC 9755).", "r²SCAN relaxation of the bulk, in our DFT code (1 atoms): 5 s on 16 vCPUs (AMD EPYC).", "r²SCAN single point of elemental Al, in our DFT code (1 atoms): 7 s on one H200.", "PBEsol relaxation of the bulk, in our DFT code (1 atoms): 5 s on 16 vCPUs (AMD EPYC).", "PBEsol single point of elemental Al, in our DFT code (1 atoms): 6 s on 16 vCPUs (AMD EPYC).", "RPBE relaxation of the bulk, in our DFT code (1 atoms): 6 s on 16 vCPUs (AMD EPYC).", "RPBE single point of elemental Al, in our DFT code (1 atoms): 6 s on 16 vCPUs (AMD EPYC).", "r²SCAN transmission in our DFT code (76 atoms): 64 s on one H100.", "PBEsol transmission in our DFT code (76 atoms): 67 s on one H100.", "LAK transmission in our DFT code (76 atoms): 152 s on one H100."]}